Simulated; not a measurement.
{"formula": "In2O(AsO4)", "space_group": "P-1", "property": "Seebeck coefficient against doping and temperature", "of": {"carriers": "holes"}, "method": {"name": "Boltzmann equation at a constant relaxation time, on HSE06's bands with spin–orbit coupling, as our own script fitted them to its levels and r²SCAN's", "program": "The DFT code and BoltzTraP2 26.3.1", "known_error": "In our only tests with gaps over 1 eV in r²SCAN, on three oxides and TiCoSb, whose gaps reach 2.2 eV, it fell short of all 14 measured coefficients, typically by a third."}, "notes": ["BoltzTraP2 interpolated the bands from 534 k-points that symmetry leaves distinct, and misses further points near the edges by about 1 meV.", "Each mass is that of one parabolic band with as many holes and the same conductivity or Seebeck coefficient.", "The values without an axis are for grains of all orientations side by side. In so low a symmetry the axes are the conductivity's principal ones, which are found anew at each doping and temperature.", "While one sign of carrier conducts, the coefficient depends on how the relaxation time changes with energy, and not on its length. The second set of values has scattering in proportion to the density of states, which in doped crystals missed measurements by more, nearly always falling short, and sometimes had the wrong sign.", "Doping only moves the Fermi level in the static crystal's bands, which is crude at 10²¹ per cm³. Phonon drag and polarons are left out, and whether the crystal can be so doped or so heated isn't calculated.", "The remaining notes are on the crystal's structure and ground state.", "The gap of an oxide of Zn, Cd, In or tetravalent Sn in r²SCAN is often half the real one."], "caution": "Some of these results are doubtful; see the notes after them.", "structure": {"cell": {"a": 5.326, "b": 6.494, "c": 6.962, "alpha": 107.34, "beta": 109.08, "gamma": 95.24}, "sites": [["In", "2i", 0.0642, 0.2852, 0.0115], ["In", "2i", 0.3373, 0.8735, 0.7398], ["As", "2i", 0.3359, 0.3201, 0.6011], ["O", "2i", 0.0846, 0.3081, 0.3714], ["O", "2i", 0.1981, 0.1679, 0.7168], ["O", "2i", 0.2557, 0.9842, 0.038], ["O", "2i", 0.3954, 0.7726, 0.4395], ["O", "2i", 0.4597, 0.5787, 0.7874]], "relaxed_in": "r²SCAN", "starting_structure": "a guess, made by putting other elements into another crystal's structure, and relaxing or resizing it with learned potentials"}, "values": {"net_doping_per_cm3": [1e+18, 1e+19, 1e+20, 1e+21], "seebeck_coefficient_microvolt_per_K": {"300 K": [682, 483, 287, 107], "600 K": [756, 558, 360, 168], "900 K": [790, 592, 393, 196]}, "seebeck_coefficient_with_scattering_by_density_of_states_microvolt_per_K": {"300 K": [643, 445, 250, 73], "600 K": [742, 544, 348, 173], "900 K": [821, 622, 426, 244]}, "seebeck_coefficient_by_axis_microvolt_per_K": {"best conducting": {"300 K": [667, 469, 272, 89], "600 K": [735, 536, 339, 147], "900 K": [770, 572, 374, 179]}, "second": {"300 K": [706, 508, 310, 121], "600 K": [773, 575, 376, 182], "900 K": [803, 605, 406, 208]}, "third": {"300 K": [727, 529, 333, 160], "600 K": [811, 612, 414, 212], "900 K": [827, 628, 429, 223]}}, "conductivity_over_relaxation_time_1e18_per_ohm_m_s": {"300 K": [0.01, 0.1, 1.0, 8.7], "600 K": [0.0081, 0.081, 0.8, 7.3], "900 K": [0.007, 0.07, 0.69, 6.5]}, "conductivity_over_relaxation_time_by_axis_1e18_per_ohm_m_s": {"best conducting": {"300 K": [0.021, 0.21, 2.1, 16], "600 K": [0.014, 0.14, 1.4, 12], "900 K": [0.011, 0.11, 1.1, 9.8]}, "second": {"300 K": [0.0069, 0.069, 0.69, 6.8], "600 K": [0.0064, 0.064, 0.64, 6.1], "900 K": [0.0059, 0.059, 0.59, 5.7]}, "third": {"300 K": [0.003, 0.03, 0.3, 3.4], "600 K": [0.0036, 0.036, 0.37, 3.9], "900 K": [0.0039, 0.039, 0.39, 3.9]}}, "fermi_level_below_the_valence_band_top_eV": {"300 K": [-0.15, -0.09, -0.03, 0.06], "600 K": [-0.35, -0.23, -0.11, 0.03], "900 K": [-0.57, -0.39, -0.21, -0.01]}, "conductivity_mass_in_electron_masses": {"300 K": [2.7, 2.7, 2.8, 3.3], "600 K": [3.5, 3.5, 3.5, 3.9], "900 K": [4.0, 4.0, 4.1, 4.4]}, "seebeck_mass_in_electron_masses": {"300 K": [4.3, 4.3, 4.2, 3.9], "600 K": [3.8, 3.8, 3.8, 3.6], "900 K": [3.3, 3.3, 3.3, 3.1]}, "highest_power_factor_over_relaxation_time_1e10_W_per_m_K2_s": {"300 K": 12, "600 K": 21, "900 K": 25}, "doping_at_that_power_factor_per_cm3": {"300 K": 4e+20, "600 K": 9e+20, "900 K": 1e+21}, "seebeck_coefficient_at_that_power_factor_microvolt_per_K": {"300 K": 167, "600 K": 178, "900 K": 196}, "gap_of_these_bands_eV": 2.85}, "ground_state": {"method": "r²SCAN", "program": "dft", "energy_above_hull_meV_per_atom": 62, "magnetic_order": "none"}, "notes_on_the_results": {"notes": ["The bands are r²SCAN's, corrected by a fit to HSE06's own levels at 40 k-points. Near the edges the fit misses a point that is left out of it by about 1 meV, on average.", "The bands have a gap of 2.85 eV, against a gap of 2.29 eV in r²SCAN with spin–orbit coupling.", "Within 0.3 eV of their top, the valence bands have maxima at the zone-boundary point k = (0.5, −0.5, 0) (one valley). Here k is in the reciprocal axes of the conventional cell. Valleys with a barrier of under 15 meV between them count as one.", "The highest power factor is sought among the dopings of 10¹⁷ to 10²¹ per cm³ that give the coefficient the carriers' own sign, and leave the Fermi level within 0.5 eV of the gap. At 900 K it is still rising at one of those limits."]}, "run_times": {"this_property": ["r²SCAN+SOC single point with band energies, 8 runs (16 atoms, 48 k-points): from 7 s (bands at 10 k-points) to 59 s (bands at 105 k-points) on 16 vCPUs, summing to 3.6 min.", "Gaussian-process model of a hybrid's correction to the bands, 3 runs: 1 s each on 4 vCPUs (Intel Xeon), summing to 3 s.", "HSE06+SOC single point with band energies, 2 runs (16 atoms, 16 k-points, light settings): 2.9 min (bands at 12 k-points) and 3.4 min (bands at 18 k-points) on 16 vCPUs (Intel Xeon).", "BoltzTraP2, band interpolation and Boltzmann transport (16 atoms, 4 bands, 534 irreducible k-points): 6 s on 4 vCPUs (Intel Xeon).", "BoltzTraP2, band interpolation and search for valleys (16 atoms, 4 bands, 534 irreducible k-points): 6 s on 4 vCPUs (Intel Xeon).", "Together these used 2.6 vCPU-hours."]}}